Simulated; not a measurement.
{"formula": "Ag2Al2SeS3", "space_group": "C2", "property": "electric field gradients and quadrupole couplings", "method": {"name": "r²SCAN", "program": "dft", "known_error": "In our tests on 74 crystals, 83 quadrupole couplings of various elements lay typically 10% from the measured ones, and within 25% four times in five, though small ones can be far off."}, "notes": ["The gradients are for atoms at rest. Vzz is the tensor's principal value of largest size. A coupling is the size of eQVzz/h, for the isotope's tabulated quadrupole moment Q (Stone, IAEA, INDC(NDS)-0833, 2021). A site's number counts its element's sites in the structure's order.", "The remaining notes are on the crystal's structure and ground state.", "r²SCAN puts Cu's and Ag's filled d levels too high, so such a compound's gap is typically 0.6 to 1.1 eV too narrow, and can close."], "caution": "Some of these results are doubtful; see the notes after them.", "structure": {"cell": {"a": 11.923, "b": 5.751, "c": 5.847, "beta": 118.53}, "sites": [["Ag", "4c", 0.1339, 0, 0.871], ["Al", "4c", 0.127, 0.5177, 0.3822], ["Se", "2a", 0, 0.2957, 0], ["S", "2b", 0, 0.7198, 0.5], ["S", "4c", 0.2508, 0.267, 0.7026]], "relaxed_in": "r²SCAN", "starting_structure": "a calculated one from the Open Quantum Materials Database"}, "values": {"sites": {"Ag": {"Vzz_1e21_V_per_m2": 5.22, "asymmetry": 0.27}, "Al": {"Vzz_1e21_V_per_m2": 0.29, "asymmetry": 0.43, "Vzz_axis": "towards a neighbouring Se", "isotope": "27Al", "quadrupole_coupling_size_MHz": 1.03, "highest_NQR_line_MHz": 0.299}, "Se": {"Vzz_1e21_V_per_m2": -10.0, "asymmetry": 0.93}, "S1": {"Vzz_1e21_V_per_m2": 4.1, "asymmetry": 0.8, "isotope": "33S", "quadrupole_coupling_size_MHz": 6.88, "highest_NQR_line_MHz": 3.79}, "S2": {"Vzz_1e21_V_per_m2": -5.1, "asymmetry": 0.69, "isotope": "33S", "quadrupole_coupling_size_MHz": 8.56, "highest_NQR_line_MHz": 4.61}}}, "ground_state": {"method": "r²SCAN", "program": "dft", "energy_above_hull_meV_per_atom": 3, "magnetic_order": "none"}, "notes_on_the_results": {"notes": ["By Löwdin's projections, Al's p orbital along the axis of Vzz holds 0.55 electrons, and the two across it 0.53 each on average. These counts move charge from anions to cations, so they compare only between sites with like neighbours, and to about 0.03 electron. In our tests an imbalance of under 0.2 electron followed the gradient poorly.", "Where the asymmetry is near 1, Vzz's sign and axis say little."]}, "run_times": {"this_property": ["r²SCAN single point with electric field gradients (8 atoms, 245 k-points): 17 s on 4 vCPUs (AMD EPYC).", "r²SCAN single point (8 atoms, 245 k-points): 25 s on 4 vCPUs (AMD EPYC).", "Together these used 2.8 vCPU-minutes."]}}